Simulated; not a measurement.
{"formula": "Cs3ScNp2Te6", "space_group": "C2/m", "property": "relaxed structure and formation energy", "method": {"name": "r²SCAN+rVV10", "program": "dft", "known_error": "On compounds of Pa to Cm in our tests, with or without rVV10, it missed over 50 measured formation enthalpies by 0.07 to 0.08 eV per atom and 147 volumes by 2.2% on average."}, "notes": ["A learned potential took the relaxation's first steps, and DFT finished it. No distortion of lower symmetry was looked for, except any that an order of spins or orbitals brings, so the crystal may be unstable against one.", "The values with spin–orbit coupling rest on a further run, with no atom moved and the spins started along c. All the others leave it out. With Pa to Cm we haven't tested the coupling's effect on the formation energy against measurement, and it can differ much between functionals and between programs.", "The hull is built from a list of measured and predicted phases of these elements, in the same method. Most of those were relaxed by a learned potential and then loosely by DFT, which in a few left the potential's cell as it was.", "In our tests the cohesive energies of 22 transition metals missed by 0.4 eV per atom on average, and a compound carries its elements' errors in proportion.", "In our tests the cohesive energies of Th to Cm missed by up to 1 eV per atom.", "A label such as Cs1 counts that element's sites, in the structure's order.", "The formation energy is relative to bcc Cs, hcp Sc (ferromagnetic in r²SCAN+rVV10, unlike the real metal; the moments lower that metal by about 40 meV per Sc atom), α-Np and trigonal Te.", "Our list of phases has no other structure of this formula, so none was compared.", "A partly filled 5f shell has several states in r²SCAN, and a calculation can end in one that is up to 0.1 eV per atom above the lowest, with another gap and another ranking of the magnetic orders.", "The moments on neptunium are the spins alone, without the orbital moment, which opposes the spin and is usually as large or larger. The real moments on neptunium, and their order, may be quite different, or they may vanish.", "Neptunium has no stable isotope, so this crystal is radioactive.", "With moments on an open 5f shell, the gap in r²SCAN+rVV10 was typically one to two thirds of HSE06's in our tests, both without spin–orbit coupling, which may narrow them.", "With spin–orbit coupling a gap in r²SCAN+rVV10 is usually too narrow, so it needn't be nearer the real one than the gap without.", "r²SCAN+rVV10 can choose the wrong magnetic order, or give one to a crystal that really has none."], "caution": "Some of these results are doubtful; see the notes after them.", "structure": {"cell": {"a": 7.828, "b": 13.594, "c": 9.226, "beta": 106.63}, "sites": [["Cs", "2a", 0, 0, 0], ["Cs", "4g", 0, 0.327, 0], ["Sc", "2d", 0, 0.5, 0.5], ["Np", "4h", 0, 0.1656, 0.5], ["Te", "4i", 0.2477, 0, 0.6929], ["Te", "8j", 0.221, 0.3421, 0.6895]], "relaxed_in": "r²SCAN+rVV10", "before_relaxation": {"source": "a calculated one from the Alexandria database", "space_group": "C2/m", "cell": {"a": 7.87, "b": 13.631, "c": 9.27, "beta": 106.46}, "sites": [["Cs", "2a", 0, 0, 0], ["Cs", "4g", 0, 0.3304, 0], ["Sc", "2d", 0, 0.5, 0.5], ["Np", "4h", 0, 0.1664, 0.5], ["Te", "4i", 0.2428, 0, 0.6879], ["Te", "8j", 0.2221, 0.34, 0.6866]]}}, "values": {"formation_energy_eV_per_atom": -1.447, "energy_above_hull_meV_per_atom": null, "cohesive_energy_eV_per_atom": 4.06, "band_gap_eV": 0.67, "gap_is_direct": false, "least_direct_gap_eV": 0.95, "density_g_per_cm3": 5.94, "volume_Å3_per_atom": 39.19, "magnetic_order": "ferromagnetic", "kind_of_order_is_decided_in_this_method": false, "net_moment_μB_per_formula_unit": 8.0, "formation_energy_with_spin_orbit_eV_per_atom": -1.407, "band_gap_with_spin_orbit_eV": 0.4, "dimensions_of_bonding": 3, "is_polar": false, "nearest_neighbours_Å": {"Sc–Te": 2.99, "Np–Te": 3.17, "Cs–Te": 3.74}, "neighbours": {"Cs1": "6 Te (4 at 3.74 and 2 at 3.86 Å)", "Cs2": "6 Te (2 at 3.75, 2 at 3.78 and 2 at 3.83 Å)", "Sc": "6 Te (4 at 2.99 and 2 at 3.01 Å) [ScTe₆ octahedron]", "Np": "6 Te at 3.17 Å [NpTe₆ octahedron, angles 82 to 94°]", "Te1": "1 Sc at 3.01 Å, 2 Np at 3.17 Å and 3 Cs (2 at 3.78 and 1 at 3.86 Å)", "Te2": "1 Sc at 2.99 Å, 2 Np at 3.17 Å and 3 Cs (1 at 3.74, 1 at 3.75 and 1 at 3.83 Å)"}, "lowest_mixture_of_other_formulas": null, "energy_above_that_mixture_meV_per_atom": null}, "notes_on_the_results": {"notes": ["Through its 6 Te, Sc shares edges with 6 Np. Through its 6 Te, Np shares edges with 3 Sc and 3 Np. That count leaves out Cs.", "The magnetic order is undecided, since the states that were compared may fill their orbitals differently.", "The gap depends on the magnetic order: on the k-points of the final runs in r²SCAN+rVV10, an order with opposed spins at +2.3 meV per Np has a gap about 0.3 eV wider than the given order's.", "The band gap is indirect, from Γ to the zone-boundary point k = (0, 1, 0). Both edges of the gap belong to the majority spin. The least direct gap within one spin lies at the zone-boundary point k = (0, 1, 0). Here k is in the reciprocal axes of the conventional cell.", "A run with spin–orbit coupling can settle in several states, so it was started both afresh and from the saved density of a run without the coupling. The start from the density gives the values with the coupling, since it ended 176 meV per Np atom below the fresh start, which had a gap of 0.06 eV. These starts can't rule out a still lower state. Each run that read the density was on the DFT code, and its time includes a repeat of the run that saved it."]}, "run_times": {"relaxation_and_ground_state": ["The learned potential PET-OMat, first guess at the structure, which DFT may not use (12 atoms): 10 s on 4 vCPUs (AMD EPYC).", "r²SCAN+rVV10 single point (12 atoms, 3×3×3 k-mesh, spin-polarised): 1.9 min on 4 vCPUs (Intel Xeon).", "r²SCAN+rVV10 single point, 15 runs (spin-polarised): from 14 s (12 atoms, 45 k-points, light settings) to 13 min (12 atoms, 128 k-points) on 16 vCPUs, summing to 44 min.", "r²SCAN+rVV10 single point (24 atoms, 60 k-points, spin-polarised): 43 min on 32 vCPUs (Intel Xeon).", "r²SCAN+rVV10 relaxation, with its SCF unconverged, 4 runs (spin-polarised): from 5.4 min (12 atoms, 45 k-points, 3 steps) to 15 min (24 atoms, 24 k-points, 4 steps) on 16 vCPUs (Intel Xeon), summing to 35 min.", "r²SCAN+rVV10 relaxation, 4 runs (spin-polarised): from 7.5 min (24 atoms, 24 k-points, 7 steps) to 33 min (12 atoms, 45 k-points, 12 steps) on 16 vCPUs (Intel Xeon), summing to 57 min.", "r²SCAN+rVV10 relaxation, 6 runs (spin-polarised): from 8.3 min (12 atoms, 96 k-points, 2 steps) to 71 min (24 atoms, 24 k-points, 6 steps) on 32 vCPUs (Intel Xeon), summing to 2.9 h.", "r²SCAN+rVV10 single point with band energies, 3 runs (12 atoms, spin-polarised): from 4.3 min (96 k-points, bands at 97 k-points) to 12 min (96 k-points, bands at 17 k-points) on 16 vCPUs, summing to 24 min.", "r²SCAN+rVV10+SOC single point with band energies, 2 runs (12 atoms, 30 k-points): 10 min (bands at 12 k-points) and 36 min (with a search for the band edges over many further k-points) on 16 vCPUs (Intel Xeon).", "r²SCAN+rVV10+SOC single point with band energies, 2 runs (12 atoms, 30 k-points): 42 min (bands at 12 k-points) and 1.9 h (with a search for the band edges over many further k-points) on 4 vCPUs (Intel Xeon).", "Together these used 182 vCPU-hours."]}}